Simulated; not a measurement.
{"formula": "Ag4Al5", "space_group": "Cm", "property": "orbital make-up of the electronic states", "method": {"name": "r²SCAN, with Löwdin's projections of the states", "program": "our DFT code", "known_error": "In our tests on 61 crystals, our DFT code and VASP agreed within 0.05 eV on a centre and 1 point on a share nine times in ten, but another choice of orbitals often changes a share by 10 to 60% of itself, and typically moves a centre by 0.1 eV, or by 0.3 for an early metal's d and 0.7 for a metal's p."}, "notes": ["Our DFT code projects the states on free atoms' orbitals, made orthogonal by Löwdin's method, and our own script averages over energy, so counts and shares are approximate.", "A shell's centre is the mean energy of the middle 80% of its filled states, over all its element's atoms, and its marks are the means around their 10% and 90% points. Its count includes its share of the bonds, so a formally empty shell has one too.", "Energies are from the Fermi level, and states are counted down to −12 eV, or −17 for Al 3p. A shell may have gaps between its marks, so its centre is a mean and needn't be a level. Weight in a distant band can pull a mark far out, and the centre too.", "Densities of states are of both spins, and are converged to about 5%, except beside narrow peaks and in dips. Those at the Fermi level are averaged over about 0.1 eV, so beside a steep edge they take in its tail."], "caution": "Some of these results are doubtful; see the notes after them.", "structure": {"cell": {"a": 9.449, "b": 3.949, "c": 8.311, "beta": 107.49}, "sites": [["Ag", "2a", 0, 0, 0], ["Ag", "2a", 0.0015, 0, 0.3495], ["Ag", "2a", 0.3299, 0, 0.1217], ["Ag", "2a", 0.668, 0, 0.8787], ["Al", "2a", 0.0023, 0, 0.6709], ["Al", "2a", 0.3289, 0, 0.4495], ["Al", "2a", 0.3413, 0, 0.7842], ["Al", "2a", 0.6591, 0, 0.2188], ["Al", "2a", 0.6701, 0, 0.5574]], "relaxed_in": "r²SCAN", "starting_structure": "a calculated one from the Alexandria database"}, "values": {"filled_shells": {"Ag 4d": {"electrons_per_atom": 9.8, "centre_eV": -5.81, "lower_mark_eV": -7.0, "upper_mark_eV": -4.4}, "Al 3p": {"electrons_per_atom": 2.3, "centre_eV": -4.25, "lower_mark_eV": -8.4, "upper_mark_eV": -0.9}}, "states_at_the_fermi_level_per_eV_per_atom": 0.3, "mean_states_per_eV_per_atom_in_ranges_from_the_fermi_level": {"−1.5 to 0 eV": 0.29, "−0.3 to 0 eV": 0.27, "0 to 0.3 eV": 0.31, "0 to 1.5 eV": 0.32}, "shares_at_the_fermi_level_percent": {"Al 3p": 49, "Ag 4d": 9, "the rest": 42}, "states_at_the_fermi_level_per_eV_per_atom_of_its_element": {"Ag 4d": 0.061, "Al 3p": 0.26}}, "ground_state": {"method": "r²SCAN", "program": "our DFT code", "energy_above_hull_meV_per_atom": 37, "magnetic_order": "none"}, "notes_on_the_results": {"notes": ["Within 1.5 eV of the Fermi level the density of states, per eV and atom and averaged over about 0.1 eV, is highest (0.37) at +1.30 eV. Within 1.5 eV of the Fermi level it is lowest (0.26) at −0.25 eV.", "The rest of the states lies in shells that aren't named, such as most elements' outer s, or in no orbital, as between the atoms. At the Fermi level it is so large that the named shells are a poor description. Most metals' empty p shells aren't projected on, so their neighbours' counts and shares take in part of that weight."]}, "run_times": {"this_property": ["Our DFT code, r²SCAN single point with density of states (9 atoms, 500 k-points, 2,916-point k-mesh for the density of states): 41 s on 16 vCPUs (AMD EPYC)."]}}